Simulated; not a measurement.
{"material": "amorphous B₂O₃ on monolayer WS₂", "family": "amorphous insulators on monolayer channels", "design": {"channel": "WS2", "host": "B", "guest": null, "share": 0.4, "nitrogen": 0}, "what": "one periodic stack of amorphous B₂O₃ and monolayer WS₂, with two interfaces", "formula": "W12B58H8O91S24", "method": "A stack is periodic, with one perfect trigonal prismatic sheet of 12 formula units between the two faces of a film of the insulator. The film was melted and quenched alone by the learned potential PET-MAD, with every mass set to 25 u, and four hydrogens on each face, which extra anions balance (two H₂O in an oxide). Restraints kept it within 21 Å, the anions apart, and each hydrogen on an anion near its face. That potential, with D3's dispersion, laid the sheet on the film and set the stack's height. Then r²SCAN+rVV10 relaxed its atoms for up to about eight steps at Γ, and r²SCAN at one other k-point lined up the sheet and the film's middle by the potentials at their atoms. The insulator's edges are medians over 6 cells of the glass alone, which PET-MAD quenched and r²SCAN relaxed. They are from PBE0 with 1/ε∞ of exact exchange, in one snapshot of PET-MAD's zero-point and 300 K vibrations. The sheet is cut from the 2H crystal, as r²SCAN+rVV10 relaxes that. Its edges are the free sheet's in HSE06, each moved as spin–orbit coupling moves r²SCAN's. The code is our DFT code, but for the crystal, the spin–orbit shifts and the glass's ε∞, which are VASP's.", "check_against_measurements": {"summary": "This method failed its check, against 20 barriers for holes by photoemission on MoS₂ and WS₂ of one or more layers. A change of insulator was 1.31 eV off (root mean square), where 0.5 was allowed and predicting no change gives 1.28. The values were 1.0 eV off, and the worst, one each of TiO₂ and ZnO, 2.5 eV. Three changes of channel on silica were 0.95 eV off, against 0.57. Six conduction edges by internal photoemission were from 0.4 eV too low to 1.4 eV too high. These figures are from before hydrogen was tethered to the anions in the melt. The channel's gap, which the barrier for electrons subtracts, is unchecked, as are the density, the permittivity and the bonds.", "properties": {}}, "caveats": ["The barriers rest on the dipoles of the film's faces, which the potential and the assumed amount of hydrogen set, and the standard errors leave that out. The potential feels no long-range field, and nothing keeps a film unpolarised. So a stack's barriers are for the film's middle, between faces whose own can differ by 2 eV. An insulator that is grown on a sheet may meet it quite differently, and its screening of the sheet's gap isn't included.", "A stack has a gap if r²SCAN gives it over 0.3 eV at its one k-point. The others are averaged in, and the mean is unsound if they are the majority.", "By our own rule, a cell is partly crystallised if its cations' strongest Bragg peak is over half a perfect crystal's. Glassy ones have 0.15 to 0.4 of it, and some lie between.", "The hybrid's gaps of these glasses can miss those of real films by about 2 eV either way. Silica's is 9.9 eV against a measured 8.9 (Afanas'ev and Stesmans, 2000).", "The quick quench leaves defects in some films, such as molecules of water, or silicon with under four anions."], "this_stack": {"electron_barrier_ev": 3.772, "hole_barrier_ev": 4.521, "r2scan_gap_at_one_k_point_ev": 2.482}, "mean_of_all_stacks": {"electron_barrier_ev": 3.648, "hole_barrier_ev": 4.646, "percent_with_a_gap": 93.75}, "partly_crystallised": false, "strongest_bragg_peak_of_the_cations": 0.187, "closest_pair_across_without_hydrogen": {"atoms": "S–B", "angstrom": 3.07}, "hydrogens_on_no_anion": 0, "oxygens_with_two_or_more_hydrogens": 3, "quench_ps": 14.4, "structure_from_learned_potential": {"lattice_angstrom": [[10.97, 0.0, 0.0], [-5.485, 9.5, 0.0], [0.0, 0.0, 27.236]], "sites_fractional": [["W", 0.164, 0.6625, 0.0488], ["S", 0.8311, 0.3293, 0.9912], ["S", 0.8298, 0.3284, 0.1057], ["W", 0.3299, 0.995, 0.0482], ["S", 0.9973, 0.6617, 0.9913], ["S", 0.9968, 0.6626, 0.106], ["W", 0.1635, 0.162, 0.0484], ["S", 0.8301, 0.8283, 0.9913], ["S", 0.8312, 0.8298, 0.1059], ["W", 0.3303, 0.4958, 0.0487], ["S", 0.9976, 0.1628, 0.991], ["S", 0.9968, 0.1622, 0.1057], ["W", 0.4973, 0.8289, 0.0483], ["S", 0.1639, 0.496, 0.9915], ["S", 0.1636, 0.4956, 0.1061], ["W", 0.4971, 0.3296, 0.0486], ["S", 0.1634, 0.9953, 0.991], ["S", 0.1636, 0.9955, 0.1056], ["W", 0.6635, 0.6624, 0.0489], ["S", 0.3305, 0.3292, 0.9913], ["S", 0.33, 0.3288, 0.1058], ["W", 0.8301, 0.9954, 0.0482], ["S", 0.4968, 0.6612, 0.9913], ["S", 0.4967, 0.6626, 0.1061], ["W", 0.6643, 0.1618, 0.0481], ["S", 0.3301, 0.8286, 0.991], ["S", 0.3313, 0.8302, 0.1058], ["W", 0.8306, 0.4955, 0.0485], ["S", 0.4973, 0.1629, 0.991], ["S", 0.4969, 0.162, 0.105], ["W", 0.9971, 0.8286, 0.0484], ["S", 0.6638, 0.496, 0.9915], ["S", 0.664, 0.4954, 0.106], ["W", 0.9971, 0.329, 0.0486], ["S", 0.6637, 0.9954, 0.9905], ["S", 0.6641, 0.9957, 0.1053], ["B", 0.0849, 0.3162, 0.4269], ["O", 0.7388, 0.1654, 0.2789], ["O", 0.1032, 0.8414, 0.4684], ["O", 0.415, 0.8517, 0.8651], ["B", 0.1381, 0.4588, 0.3098], ["O", 0.1886, 0.5042, 0.7597], ["O", 0.8313, 0.6995, 0.3023], ["O", 0.8435, 0.7672, 0.5956], ["O", 0.9649, 0.795, 0.8908], ["O", 0.9444, 0.3114, 0.6139], ["B", 0.4955, 0.2646, 0.6815], ["B", 0.3222, 0.2486, 0.4316], ["B", 0.3525, 0.5476, 0.667], ["O", 0.1815, 0.3303, 0.5156], ["O", 0.6368, 0.6523, 0.5177], ["B", 0.8462, 0.7958, 0.8756], ["O", 0.3256, 0.4536, 0.7051], ["O", 0.709, 0.1476, 0.4425], ["O", 0.1958, 0.8428, 0.8776], ["B", 0.5694, 0.9166, 0.3527], ["O", 0.6324, 0.116, 0.2017], ["O", 0.5582, 0.457, 0.7722], ["O", 0.8637, 0.4488, 0.5322], ["B", 0.2403, 0.6155, 0.5989], ["O", 0.3789, 0.3866, 0.4167], ["B", 0.9768, 0.0885, 0.3903], ["O", 0.0125, 0.5909, 0.4694], ["B", 0.9247, 0.312, 0.7135], ["O", 0.5223, 0.8617, 0.3973], ["O", 0.8199, 0.3057, 0.3518], ["B", 0.2526, 0.1089, 0.6956], ["O", 0.4944, 0.5037, 0.85], ["O", 0.1052, 0.3203, 0.3112], ["O", 0.865, 0.539, 0.3452], ["O", 0.512, 0.1325, 0.274], ["O", 0.7262, 0.041, 0.7417], ["O", 0.4252, 0.6127, 0.3946], ["O", 0.6113, 0.39, 0.6939], ["B", 0.5061, 0.4134, 0.8174], ["B", 0.925, 0.675, 0.3276], ["B", 0.8209, 0.14, 0.7742], ["O", 0.6353, 0.0706, 0.3579], ["O", 0.4847, 0.1956, 0.639], ["B", 0.0895, 0.7213, 0.449], ["B", 0.0302, 0.2815, 0.6419], ["O", 0.2004, 0.3705, 0.8897], ["B", 0.8074, 0.9583, 0.8241], ["O", 0.4641, 0.2801, 0.8337], ["O", 0.34, 0.3903, 0.2861], ["O", 0.736, 0.7619, 0.6729], ["B", 0.3571, 0.0602, 0.3925], ["B", 0.8225, 0.7347, 0.6444], ["O", 0.863, 0.3698, 0.6863], ["B", 0.7009, 0.5739, 0.5212], ["B", 0.5993, 0.768, 0.2864], ["O", 0.3317, 0.1494, 0.2123], ["O", 0.2868, 0.9445, 0.3632], ["O", 0.2345, 0.1105, 0.8044], ["O", 0.978, 0.0079, 0.3526], ["O", 0.3843, 0.2052, 0.7141], ["O", 0.5607, 0.8559, 0.3098], ["B", 0.2616, 0.458, 0.5392], ["O", 0.1985, 0.1515, 0.5583], ["O", 0.8034, 0.597, 0.4871], ["O", 0.9724, 0.8924, 0.5252], ["O", 0.7213, 0.6716, 0.8748], ["B", 0.4372, 0.7457, 0.8509], ["O", 0.9566, 0.2915, 0.4434], ["B", 0.2283, 0.2334, 0.5178], ["B", 0.3745, 0.5302, 0.2878], ["O", 0.3123, 0.1536, 0.3967], ["O", 0.8605, 0.9223, 0.8626], ["B", 0.6016, 0.7311, 0.6811], ["B", 0.0999, 0.1376, 0.5926], ["B", 0.0659, 0.8037, 0.8593], ["O", 0.3695, 0.6533, 0.8135], ["O", 0.2464, 0.5433, 0.641], ["O", 0.2153, 0.3049, 0.7744], ["B", 0.9001, 0.6414, 0.7128], ["O", 0.5094, 0.6298, 0.2774], ["B", 0.7665, 0.4332, 0.5669], ["O", 0.0609, 0.7811, 0.3331], ["B", 0.5135, 0.6357, 0.5353], ["O", 0.2022, 0.7146, 0.7905], ["B", 0.2012, 0.1749, 0.7671], ["B", 0.6032, 0.0995, 0.4102], ["B", 0.9105, 0.4466, 0.339], ["B", 0.2518, 0.6234, 0.7868], ["O", 0.6717, 0.4779, 0.5582], ["O", 0.3428, 0.8431, 0.5231], ["O", 0.7191, 0.8591, 0.7906], ["B", 0.36, 0.1443, 0.8259], ["O", 0.8486, 0.0592, 0.4092], ["O", 0.0266, 0.7673, 0.8112], ["B", 0.9338, 0.8911, 0.5731], ["O", 0.8498, 0.0979, 0.818], ["B", 0.0446, 0.032, 0.3079], ["B", 0.8927, 0.5449, 0.4958], ["O", 0.7629, 0.4275, 0.8907], ["O", 0.3976, 0.7204, 0.4648], ["O", 0.7854, 0.5723, 0.7424], ["B", 0.2066, 0.2864, 0.2989], ["O", 0.3908, 0.0428, 0.8406], ["B", 0.2755, 0.8527, 0.5686], ["B", 0.7362, 0.1866, 0.327], ["B", 0.6495, 0.4689, 0.7355], ["O", 0.7347, 0.8318, 0.2703], ["B", 0.3296, 0.9088, 0.8585], ["O", 0.4813, 0.0933, 0.4166], ["B", 0.5849, 0.6386, 0.8646], ["B", 0.8607, 0.3563, 0.6358], ["B", 0.8488, 0.8198, 0.2815], ["O", 0.1966, 0.4475, 0.4215], ["B", 0.6756, 0.9001, 0.7493], ["O", 0.5426, 0.7341, 0.8743], ["B", 0.1656, 0.8166, 0.3675], ["O", 0.5793, 0.8026, 0.7184], ["O", 0.1395, 0.84, 0.5564], ["B", 0.0831, 0.7174, 0.7772], ["O", 0.2522, 0.7405, 0.6034], ["O", 0.0176, 0.278, 0.6924], ["B", 0.4452, 0.7294, 0.4196], ["O", 0.0302, 0.68, 0.7316], ["O", 0.8962, 0.6792, 0.6654], ["O", 0.8886, 0.2776, 0.7618], ["O", 0.2714, 0.563, 0.2974], ["O", 0.2077, 0.5375, 0.5555], ["B", 0.4122, 0.7775, 0.5122], ["O", 0.1447, 0.0964, 0.7247], ["O", 0.9801, 0.9346, 0.2721], ["B", 0.8402, 0.166, 0.433], ["O", 0.9782, 0.0136, 0.5993], ["O", 0.4032, 0.5008, 0.5416], ["O", 0.4967, 0.7504, 0.5427], ["O", 0.7702, 0.3834, 0.6118], ["O", 0.4915, 0.6341, 0.6544], ["B", 0.2403, 0.4175, 0.7448], ["O", 0.3674, 0.9889, 0.5917], ["B", 0.6213, 0.1351, 0.2502], ["O", 0.0952, 0.2047, 0.4071], ["O", 0.1711, 0.1493, 0.2963], ["B", 0.0766, 0.8583, 0.5175], ["O", 0.1484, 0.7255, 0.4039], ["O", 0.0412, 0.4962, 0.32], ["O", 0.2887, 0.2054, 0.4788], ["O", 0.1238, 0.2506, 0.6205], ["B", 0.3619, 0.0698, 0.6262], ["B", 0.3331, 0.4795, 0.4124], ["O", 0.2388, 0.0395, 0.6531], ["H", 0.436, 0.1257, 0.2529], ["H", 0.3685, 0.2484, 0.2184], ["H", 0.2427, 0.1049, 0.2295], ["H", 0.5531, 0.1035, 0.1824], ["H", 0.2933, 0.4113, 0.8755], ["H", 0.7517, 0.5084, 0.8851], ["H", 0.1379, 0.3215, 0.8628], ["H", 0.6783, 0.349, 0.8778]]}, "structure_after_r2scan": {"lattice_angstrom": [[10.97, 0.0, 0.0], [-5.485, 9.5, 0.0], [0.0, 0.0, 27.236]], "sites_fractional": [["W", 0.1054, 0.5781, 0.0487], ["S", 0.7728, 0.2451, 0.9906], ["S", 0.7717, 0.2449, 0.1062], ["W", 0.2716, 0.9111, 0.0483], ["S", 0.9392, 0.5782, 0.9908], ["S", 0.9384, 0.5779, 0.1062], ["W", 0.1052, 0.078, 0.0488], ["S", 0.7718, 0.7452, 0.9917], ["S", 0.7723, 0.745, 0.1063], ["W", 0.2718, 0.4116, 0.0489], ["S", 0.939, 0.0786, 0.9911], ["S", 0.9388, 0.0784, 0.1064], ["W", 0.4391, 0.745, 0.0485], ["S", 0.1054, 0.4115, 0.9912], ["S", 0.1052, 0.4118, 0.1065], ["W", 0.4389, 0.2452, 0.0484], ["S", 0.1052, 0.9119, 0.991], ["S", 0.1051, 0.9107, 0.1062], ["W", 0.605, 0.5778, 0.0488], ["S", 0.2716, 0.2451, 0.9911], ["S", 0.2724, 0.2448, 0.1063], ["W", 0.7721, 0.9121, 0.0488], ["S", 0.438, 0.5772, 0.9911], ["S", 0.4388, 0.5787, 0.1064], ["W", 0.606, 0.0783, 0.0483], ["S", 0.272, 0.7441, 0.9909], ["S", 0.2725, 0.7453, 0.1061], ["W", 0.7722, 0.4114, 0.0483], ["S", 0.4387, 0.0782, 0.9906], ["S", 0.4386, 0.0779, 0.1054], ["W", 0.939, 0.7448, 0.0486], ["S", 0.6053, 0.4119, 0.9908], ["S", 0.6057, 0.4112, 0.1061], ["W", 0.9387, 0.2451, 0.0488], ["S", 0.6059, 0.9116, 0.9907], ["S", 0.6054, 0.9118, 0.1061], ["B", 0.1202, 0.3764, 0.4248], ["O", 0.7162, 0.2115, 0.2738], ["O", 0.1452, 0.8813, 0.4679], ["O", 0.3914, 0.8258, 0.8694], ["B", 0.1734, 0.519, 0.3037], ["O", 0.1945, 0.4983, 0.757], ["O", 0.8654, 0.7613, 0.2981], ["O", 0.8935, 0.8064, 0.5937], ["O", 0.9371, 0.7527, 0.8925], ["O", 0.9705, 0.3345, 0.6172], ["B", 0.5123, 0.2751, 0.6847], ["B", 0.3454, 0.29, 0.427], ["B", 0.3689, 0.5542, 0.6667], ["O", 0.2058, 0.3645, 0.5127], ["O", 0.6701, 0.6839, 0.5253], ["B", 0.8197, 0.7596, 0.8803], ["O", 0.3401, 0.4568, 0.7035], ["O", 0.7435, 0.2212, 0.4373], ["O", 0.1768, 0.8262, 0.8808], ["B", 0.6, 0.9724, 0.3532], ["O", 0.5643, 0.0695, 0.2115], ["O", 0.5703, 0.4575, 0.7787], ["O", 0.913, 0.4984, 0.5433], ["B", 0.2646, 0.6412, 0.6019], ["O", 0.4069, 0.4292, 0.4124], ["B", 0.0061, 0.1538, 0.3844], ["O", 0.0525, 0.632, 0.4764], ["B", 0.9366, 0.2945, 0.7165], ["O", 0.5616, 0.9144, 0.3977], ["O", 0.8514, 0.3552, 0.3413], ["B", 0.2695, 0.114, 0.6948], ["O", 0.4671, 0.4748, 0.852], ["O", 0.1424, 0.3815, 0.3064], ["O", 0.8902, 0.5874, 0.3355], ["O", 0.4808, 0.1531, 0.2795], ["O", 0.7431, 0.0157, 0.7421], ["O", 0.4652, 0.6628, 0.3924], ["O", 0.6234, 0.401, 0.6983], ["B", 0.4992, 0.3966, 0.8203], ["B", 0.9533, 0.728, 0.3229], ["B", 0.83, 0.1135, 0.7765], ["O", 0.6552, 0.1257, 0.3563], ["O", 0.5081, 0.2153, 0.6406], ["B", 0.1189, 0.7545, 0.4505], ["B", 0.0579, 0.3024, 0.643], ["O", 0.1683, 0.4388, 0.8701], ["B", 0.7926, 0.9304, 0.8307], ["O", 0.4623, 0.2614, 0.8331], ["O", 0.3823, 0.4554, 0.2884], ["O", 0.751, 0.7891, 0.6617], ["B", 0.3778, 0.1002, 0.3927], ["B", 0.8491, 0.7642, 0.6409], ["O", 0.8644, 0.3468, 0.6922], ["B", 0.7423, 0.6139, 0.5304], ["B", 0.6362, 0.8324, 0.2851], ["O", 0.2641, 0.0552, 0.2158], ["O", 0.3117, 0.9727, 0.3702], ["O", 0.2311, 0.1009, 0.804], ["O", 0.0065, 0.0717, 0.3471], ["O", 0.3991, 0.2059, 0.7161], ["O", 0.5939, 0.9156, 0.3098], ["B", 0.2874, 0.4881, 0.5387], ["O", 0.2358, 0.1935, 0.5555], ["O", 0.8465, 0.6395, 0.4967], ["O", 0.0165, 0.9372, 0.5238], ["O", 0.6927, 0.6379, 0.8788], ["B", 0.4215, 0.7269, 0.8529], ["O", 0.9923, 0.3574, 0.4393], ["B", 0.2561, 0.2704, 0.5143], ["B", 0.4134, 0.5937, 0.2863], ["O", 0.328, 0.1904, 0.3924], ["O", 0.8378, 0.8903, 0.8704], ["B", 0.6159, 0.7313, 0.6772], ["B", 0.1383, 0.1778, 0.5909], ["B", 0.0463, 0.7785, 0.8618], ["O", 0.3759, 0.6568, 0.8092], ["O", 0.2672, 0.5699, 0.6448], ["O", 0.2297, 0.3041, 0.7723], ["B", 0.9033, 0.6571, 0.7129], ["O", 0.5483, 0.6946, 0.2756], ["B", 0.8084, 0.4729, 0.5764], ["O", 0.0877, 0.8322, 0.3332], ["B", 0.542, 0.6633, 0.5388], ["O", 0.1839, 0.6891, 0.7948], ["B", 0.2089, 0.1715, 0.766], ["B", 0.6317, 0.1627, 0.4076], ["B", 0.939, 0.4975, 0.3292], ["B", 0.2487, 0.6125, 0.7868], ["O", 0.7151, 0.5201, 0.568], ["O", 0.3691, 0.8652, 0.523], ["O", 0.7029, 0.8318, 0.7972], ["B", 0.3534, 0.1272, 0.8266], ["O", 0.8779, 0.1305, 0.4012], ["O", 0.0142, 0.7515, 0.8127], ["B", 0.9769, 0.9322, 0.572], ["O", 0.8441, 0.0713, 0.8226], ["B", 0.0823, 0.0965, 0.3044], ["B", 0.9377, 0.5895, 0.5056], ["O", 0.7644, 0.4051, 0.8841], ["O", 0.4533, 0.7664, 0.4656], ["O", 0.7852, 0.6008, 0.7414], ["B", 0.2474, 0.3494, 0.2972], ["O", 0.3743, 0.0203, 0.8425], ["B", 0.3048, 0.8785, 0.5688], ["B", 0.746, 0.238, 0.3209], ["B", 0.6563, 0.4818, 0.7395], ["O", 0.7734, 0.9016, 0.2701], ["B", 0.3104, 0.8871, 0.8616], ["O", 0.5069, 0.1476, 0.4161], ["B", 0.5566, 0.6081, 0.8686], ["B", 0.8786, 0.3636, 0.6419], ["B", 0.8853, 0.8839, 0.279], ["O", 0.2371, 0.5052, 0.4214], ["B", 0.6783, 0.8744, 0.7526], ["O", 0.5149, 0.7034, 0.8796], ["B", 0.184, 0.8507, 0.3692], ["O", 0.5879, 0.7766, 0.7204], ["O", 0.1717, 0.8712, 0.5561], ["B", 0.0723, 0.7016, 0.7795], ["O", 0.2788, 0.7678, 0.6047], ["O", 0.0398, 0.2798, 0.6928], ["B", 0.491, 0.7798, 0.419], ["O", 0.0262, 0.6744, 0.7324], ["O", 0.9106, 0.7015, 0.6657], ["O", 0.9051, 0.2507, 0.7642], ["O", 0.3072, 0.6247, 0.2927], ["O", 0.2346, 0.5637, 0.5586], ["B", 0.4483, 0.8093, 0.5138], ["O", 0.1579, 0.0962, 0.7224], ["O", 0.02, 0.9964, 0.2687], ["B", 0.8731, 0.2364, 0.427], ["O", 0.017, 0.0535, 0.5981], ["O", 0.429, 0.5285, 0.5394], ["O", 0.5234, 0.7767, 0.5466], ["O", 0.7983, 0.4076, 0.6194], ["O", 0.507, 0.6308, 0.6508], ["B", 0.2514, 0.4163, 0.7429], ["O", 0.4012, 0.015, 0.5903], ["B", 0.5795, 0.1405, 0.2538], ["O", 0.1257, 0.2635, 0.4035], ["O", 0.2106, 0.2122, 0.2952], ["B", 0.1167, 0.898, 0.5168], ["O", 0.1517, 0.7458, 0.4021], ["O", 0.0722, 0.5527, 0.3115], ["O", 0.3147, 0.2452, 0.4742], ["O", 0.1609, 0.2892, 0.6191], ["B", 0.389, 0.0905, 0.6257], ["B", 0.3702, 0.5297, 0.4101], ["O", 0.2619, 0.0544, 0.6504], ["H", 0.3911, 0.1174, 0.2619], ["H", 0.279, 0.1308, 0.194], ["H", 0.1686, 0.0168, 0.2281], ["H", 0.4723, 0.031, 0.1968], ["H", 0.226, 0.4018, 0.8579], ["H", 0.7456, 0.4822, 0.8859], ["H", 0.0726, 0.3624, 0.8664], ["H", 0.6748, 0.3248, 0.8758]]}, "definitions": "The barrier for holes is the channel's valence edge less the insulator's, and that for electrons is the insulator's conduction edge less the channel's. By our own rule, the glass's valence edge passes over one filled level for every 20 anions, which in oxides usually puts it 0.2 to 0.7 eV under the highest, and with nitrogen can put it further. Its conduction edge passes over up to as many empty levels that are spread over fewer than ten atoms.", "run_times": ["r²SCAN and HSE06 on the channel in our DFT code, 2 runs (3 to 12 atoms): 22 to 28 s each on 16 vCPUs (AMD EPYC, Intel Xeon).", "melt, quench and vibrations of the glass with PET-MAD, 6 runs (130 atoms): 1,594 to 1,760 s each on 4 vCPUs (Intel Xeon).", "r²SCAN relaxation of the glass in our DFT code, 6 runs (130 atoms): 505 to 1,236 s each on 16 vCPUs (AMD EPYC, Intel Xeon).", "levels of the glass in our DFT code, once with HSE06 and twice with dielectric-dependent PBE0, 6 runs (130 atoms): 222 to 370 s each on 16 vCPUs (AMD EPYC, Intel Xeon).", "melt and quench of the film with PET-MAD, 16 runs (157 atoms): 2,784 to 7,481 s each on 4 vCPUs (AMD EPYC).", "relaxation of the sheet on the film with PET-MAD and D3, 16 runs (193 atoms): 373 to 783 s each on 4 vCPUs (AMD EPYC, Intel Xeon).", "r²SCAN+rVV10 relaxation of the stack in our DFT code, 16 runs (193 atoms): 59 to 143 s each on 16 vCPUs (AMD EPYC, Intel Xeon)."]}